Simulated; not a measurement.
{"film": "amorphous In–Ga oxide (In:Ga = 1:5)", "defect": "an oxygen vacancy", "method": "Plane-wave PAW DFT in VASP 6.6.1, with the potentials In_d, Ga_d_GW, Zn, O and H, at 450 eV, in a periodic amorphous cell of about 72 metal atoms, made self-consistent at the one k-point (¼, ¼, ¼). Each run begins with a rough one in PBEsol, which in a charged cell gives a BRMIX warning, as it starts from neutral atoms. Every run is a single point at a structure that r²SCAN relaxed in our DFT code, in a cell that a learned potential had quenched. A defect's structure is a minimum from a search about one site. It needn't be the lowest there, nor its charge the stable one. The cell has one defect for about 100 O, and a uniform background cancels any charge. Its O are matched to the perfect film's by the least movement, which also names any vacant site, and a distance from the defect is from the nearest of that site and its H. r²SCAN and LAK are meta-GGAs, and HSE06 is a screened hybrid. A quadrupole coupling, as NMR sees it, is C_Q = eQV_zz/h, where V_zz is the largest principal value in size of the electric field gradient at the nucleus, with the atoms at rest and no spin. η is that tensor's asymmetry, from 0 to 1, and near 1 the sign of C_Q means little. Q is 2.85783 for ²H, −25.58 for ¹⁷O, 772 for ¹¹⁵In, 107 for ⁷¹Ga and 122 for ⁶⁷Zn, in mb (Pyykkö, Mol. Phys. 116, 1328, 2018), the last good to 8%. The cores are frozen, so their polarisation is left out. The atoms described are any H, any hydroxyl's O, the nearest metal to any H on metal and, where electrons are trapped, the nearby metal or pair of metals whose spheres gain most s electrons in r²SCAN. Beside an H, those must also match the metals that hold the electrons in our DFT code. If that leaves no O or no metal, the most changed one is added, which is that within 4 Å whose 1s level the defect moves most, up or down. In, Ga and Zn count as bonded to O within 2.65, 2.35 and 2.5 Å, and to H within 2.45, 2.2 and 2.25, and H to O within 1.3.", "film's_making": "The film is modelled by 8 cubic, periodic and stoichiometric cells of 180 atoms, with no surface and no hydrogen of their own. A learned potential cooled each from a melt, at 10 K/ps from 1,900 to 700 K, at no pressure. r²SCAN relaxed the cells to zero pressure, though a cube keeps a shear stress of about 1 GPa, and aged them: it put a vacancy (neutral, and +2) or a proton at each O, or a hydride beside each metal atom, relaxed, undid that and relaxed again, and kept any form that was over 0.04 eV lower with no O–O or metal–metal bond. A wider search can still find lower ones. A sputtered or ALD film isn't made so, and its structure may differ.", "known_errors": "Against PySCF's r²SCAN with all electrons in 11 small molecules, the gradients at In, Ga and Zn were on average 10 to 12% too small with the usual potentials, and 2 to 4% with semicore ones, which free the next s and p shells. With either they were about 4% too small at O, and 3% too large at H. In four cells of amorphous InGaZnO₄, semicore potentials raised In's by 10%, Ga's by 9% and Zn's by 4%. No value here is corrected for that. In five defects' cells with the usual potentials, a cutoff of 600 eV or four k-points moved an element's in r²SCAN by under 1% on average. No larger cell was tried, and no second code has repeated a film.", "lab_check": "Against seven measured couplings of Zn, Ga and O in crystalline oxides and hydroxides, r²SCAN's median miss was 20%, which misses our bar of 15%, LAK's 20% and HSE06's 18%. r²SCAN's were 20 to 26% too small at three Ga, 43% at the one Zn, and up to 17% too large at three O. With semicore potentials, which we tried afterwards, its median miss was 18%. We found none at In or H, or in a film.", "series": "Quadrupole couplings: oxygen vacancies in amorphous In–Ga oxide (In:Ga = 1:5)", "cell": {"name": "cell 6, site 141", "atoms_with_no_defect": "In12 Ga60 O108", "side_Å": 13.13, "film's_density_g/cm³": 5.5}, "charge": "+2", "metals_about_the_vacant_site_in_the_perfect_film": "InGa2", "atoms_within_4_Å_of_the_defect_or_described_below,_by_their_numbers_in_this_cell,_xyz_in_Å": "the vacant site: 0.00 0.00 0.00; Ga 14: 1.33 1.54 0.28; O 126: 1.90 -0.05 1.13; Ga 20: 1.49 -1.82 0.68; In 2: -2.11 1.30 0.19; O 132: -1.53 0.54 1.98; O 167: -0.29 2.44 0.79; O 102: -2.42 -0.23 -1.31; O 156: 1.58 -2.17 -1.13; O 152: 1.90 1.72 -1.51; O 79: -1.26 2.20 -1.69; O 80: 0.24 -2.84 1.44; O 118: -1.24 -3.03 -0.96; Ga 49: -2.21 0.98 -2.67; Ga 32: -0.62 1.64 3.15; Ga 52: -2.62 -2.03 -1.71; O 128: -2.63 -2.31 1.47; Ga 19: 0.38 -3.39 -1.75; O 96: 2.31 2.97 0.80; Ga 12: -1.42 -3.55 0.85", "about_this_form": ["The film doesn't go back once this defect is undone, so its changes include a lasting rearrangement."], "nuclei": [{"nucleus": "¹⁷O of atom 126", "is": "the most changed O within 4 Å", "neighbours_(and_how_many_O_each_metal_has)": "Ga at 1.88 Å (4 O), Ga at 1.89 Å (4 O), Ga at 1.98 Å (4 O)", "from_the_defect_Å": 2.21, "in_the_perfect_film": "Ga at 1.78 Å (4 O), Ga at 1.79 Å (4 O)", "moved_from_there_Å": 0.62, "in_the_perfect_film_in_r²SCAN": {"C_Q_MHz": -4.86, "η": 0.86}, "C_Q_MHz": {"r²SCAN": 7.07, "LAK": 6.72, "HSE06": 7.23}, "η": {"r²SCAN": 0.42, "LAK": 0.43, "HSE06": 0.43}}, {"nucleus": "⁷¹Ga of atom 20", "is": "the most changed metal within 4 Å", "neighbours": "O at 1.78, 1.84, 1.88 and 1.95 Å; nearest metal Ga at 2.76 Å", "from_the_defect_Å": 2.45, "in_the_perfect_film": "O at 1.79, 1.86, 1.87 and 1.89 Å; nearest metal Ga at 3.02 Å", "moved_from_there_Å": 0.59, "in_the_perfect_film_in_r²SCAN": {"C_Q_MHz": -20.3, "η": 0.44}, "C_Q_MHz": {"r²SCAN": 26.8, "LAK": 26.9, "HSE06": 27.7}, "η": {"r²SCAN": 0.67, "LAK": 0.67, "HSE06": 0.68}}], "other_atoms_within_4_Å": {"columns": "the atom (and its neighbours), its distance from the defect in Å, C_Q in MHz in the perfect film in r²SCAN, the same here in r²SCAN, LAK and HSE06, and η here in r²SCAN", "rows": ["Ga 14 (4 O, was 5 O) 2.05 -14.4 -8.8 -8.7 -9.0 0.55", "In 2 (6 O, was 5 O) 2.49 330 -276 -272 -291 0.34", "O 132 (InGa2) 2.56 4.57 3.05 2.71 3.26 0.37", "O 167 (InGa2, was Ga3) 2.58 4.41 -5.86 -5.74 -5.91 0.53", "O 102 (InGa2) 2.76 5.74 5.38 4.88 5.64 0.61", "O 156 (InGa2) 2.91 5.99 4.26 3.93 4.45 0.35", "O 152 (InGa2) 2.97 5.14 5.74 5.39 5.92 0.91", "O 79 (InGa2, was Ga3) 3.05 6.62 -5.40 -5.11 -5.58 0.97", "O 80 (Ga3) 3.19 5.05 5.11 4.66 5.37 0.92", "O 118 (Ga3) 3.41 5.29 5.52 5.09 5.73 0.29", "Ga 49 (4 O) 3.60 -10.0 -20.6 -20.7 -21.7 0.53", "Ga 32 (4 O) 3.61 13.0 -21.6 -21.7 -22.2 0.82", "Ga 52 (4 O) 3.73 -15.6 -10.5 -10.5 -11.0 0.48", "O 128 (InGa2, was In2Ga2) 3.80 3.93 -3.84 -3.58 -4.02 0.92", "Ga 19 (4 O) 3.84 -17.8 -15.5 -15.4 -16.0 0.94", "O 96 (InGa2) 3.85 5.26 4.66 4.36 4.87 0.42", "Ga 12 (5 O) 3.92 13.0 13.0 13.0 13.5 0.92"]}, "run_times": ["r²SCAN ground state, with core levels and field gradients, in VASP, 2 runs (179 to 180 atoms): 537 to 748 s each on 16 vCPUs (Intel Xeon).", "LAK ground state, with core levels and field gradients, in VASP (179 atoms): 710 s on 16 vCPUs (AMD EPYC).", "HSE06 ground state, with core levels and field gradients, in VASP (179 atoms): 5,807 s on 16 vCPUs (Intel Xeon)."]}